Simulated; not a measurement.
{"formula": "Ag2HgTcF8", "space_group": "P2/m", "property": "orbital make-up of the electronic states", "method": {"name": "r²SCAN, with Löwdin's projections of the states", "program": "our DFT code", "known_error": "In our tests on 61 crystals, our DFT code and VASP agreed within 0.05 eV on a centre and 1 point on a share nine times in ten, but another choice of orbitals often changes a share by 10 to 60% of itself, and typically moves a centre by 0.1 eV, or by 0.3 for an early metal's d and 0.7 for a metal's p."}, "notes": ["Our DFT code projects the states on free atoms' orbitals, made orthogonal by Löwdin's method, and our own script averages over energy, so counts and shares are approximate.", "A shell's centre is the mean energy of the middle 80% of its filled states, over all its element's atoms, and its marks are the means around their 10% and 90% points. Its count includes its share of the bonds, so a formally empty shell has one too.", "What a shell has below the lowest energy that is counted, as in the 2s bands of N, O and F, is left out, so its count can be short.", "Energies are from the valence-band top, and states are counted down to −12 eV, or −17 for Hg 5d. A shell may have gaps between its marks, so its centre is a mean and needn't be a level. Weight in a distant band can pull a mark far out, and the centre too.", "The shares of the highest filled and the lowest empty state are means over any states that are degenerate with them. Those within 0.3 eV can differ, since a flatter band nearby can outweigh that state.", "These states are calculated without spin–orbit coupling, which would split Hg 5d.", "The remaining notes are on the crystal's structure and ground state.", "r²SCAN can choose the wrong magnetic order, or give one to a crystal that really has none."], "caution": "Some of these results are doubtful; see the notes after them.", "structure": {"cell": {"a": 4.881, "b": 7.409, "c": 5.27, "beta": 93.38}, "sites": [["Ag", "2i", 0, 0.2572, 0], ["Hg", "1g", 0.5, 0, 0.5], ["Tc", "1h", 0.5, 0.5, 0.5], ["F", "2m", 0.171, 0, 0.2454], ["F", "2n", 0.1677, 0.5, 0.2791], ["F", "4o", 0.3631, 0.3064, 0.7092]], "relaxed_in": "r²SCAN", "starting_structure": "a calculated one from the Alexandria database"}, "values": {"filled_shells": {"Ag 4d": {"electrons_per_atom": 9.9, "centre_eV": -0.99, "lower_mark_eV": -2.3, "upper_mark_eV": -0.4}, "Hg 5d": {"electrons_per_atom": 9.8, "centre_eV": -5.86, "lower_mark_eV": -7.2, "upper_mark_eV": -3.3}, "Tc 4d": {"electrons_per_atom": 4.5, "centre_eV": -3.57, "lower_mark_eV": -6.8, "upper_mark_eV": -0.3}, "F 2p": {"electrons_per_atom": 5.6, "centre_eV": -4.55, "lower_mark_eV": -6.5, "upper_mark_eV": -2.8}}, "shares_within_0.3_eV_of_the_valence_band_top_percent": {"Ag 4d": 49, "F 2p": 25, "Tc 4d": 24, "Hg 5d": 1, "the rest": 2}, "shares_within_0.3_eV_of_the_conduction_band_bottom_percent": {"F 2p": 14, "Hg 5d": 5, "Tc 4d": 3, "Ag 4d": 1, "the rest": 77}, "shares_of_the_highest_filled_state_percent": {"Ag 4d": 50, "F 2p": 27, "Tc 4d": 22, "the rest": 1}, "shares_of_the_lowest_empty_state_percent": {"F 2p": 12, "Hg 5d": 5, "Tc 4d": 2, "Ag 4d": 1, "the rest": 80}}, "ground_state": {"method": "r²SCAN", "program": "our DFT code", "energy_above_hull_meV_per_atom": 15, "magnetic_order": "antiferromagnetic"}, "notes_on_the_results": {"notes": ["The rest of the states lies in shells that aren't named, such as most elements' outer s, or in no orbital, as between the atoms. At the conduction-band bottom it is so large that the named shells are a poor description. Most metals' empty p shells aren't projected on, so their neighbours' counts and shares take in part of that weight.", "The remaining notes are on the crystal's structure and ground state.", "Without a U, the gap in r²SCAN of a compound with moments on an open d shell can be several times too narrow."]}, "run_times": {"this_property": ["Our DFT code, r²SCAN single point with density of states (24 atoms, 60 k-points, 528-point k-mesh for the density of states, spin-polarised): 45 s on 16 vCPUs (AMD EPYC)."]}}